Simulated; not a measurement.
{"formula": "C12H12N4O2S", "space_group": "P-1", "property": "spin–orbit splittings at the band edges", "method": {"name": "r²SCAN with spin–orbit coupling", "program": "dft", "known_error": "In our tests on 11 semiconductors with no atom heavier than tellurium, r²SCAN's split-off energies were typically 5% under the measured ones (in Carrier and Wei, arXiv:cond-mat/0403409), while its gaps are usually too narrow, and its spin splittings have had only one test against measurement (Sakano et al., arXiv:1205.3005)."}, "notes": ["The bands, and so the gap, were made self-consistent with spin–orbit coupling, with no atom moved.", "The crystal has an inversion, which with time reversal keeps every level twofold, so no band's spins are split.", "Coordinates of k are in the reciprocal axes of the conventional cell.", "The remaining notes are on the crystal's structure and ground state.", "In a crystal of molecules, the gap in r²SCAN+rVV10 was typically 35 to 45% narrower than by G₀W₀ in our tests."], "structure": {"cell": {"a": 5.059, "b": 10.549, "c": 11.454, "alpha": 108.1, "beta": 96.97, "gamma": 87.97}, "sites": [["C", "2i", 0.0157, 0.1831, 0.117], ["C", "2i", -0.008, 0.8741, 0.7845], ["C", "2i", 0.0304, 0.4631, 0.6569], ["C", "2i", 0.0646, 0.3853, 0.7359], ["C", "2i", 0.1588, 0.7827, 0.0785], ["C", "2i", 0.2076, 0.1679, 0.3184], ["C", "2i", 0.2121, 0.5628, 0.6686], ["C", "2i", 0.2806, 0.4087, 0.8275], ["C", "2i", 0.377, 0.3068, 0.2269], ["C", "2i", 0.4285, 0.5877, 0.7611], ["C", "2i", 0.461, 0.5096, 0.8405], ["C", "2i", 0.501, 0.2034, 0.5414], ["H", "2i", -0.0304, 0.799, 0.1172], ["H", "2i", 0.0757, 0.6939, 0.2748], ["H", "2i", 0.1404, 0.5532, 0.4129], ["H", "2i", 0.1878, 0.6751, 0.0409], ["H", "2i", 0.1875, 0.6246, 0.6083], ["H", "2i", 0.3094, 0.9098, 0.9889], ["H", "2i", 0.3201, 0.8266, 0.1504], ["H", "2i", 0.3097, 0.3476, 0.8886], ["H", "2i", 0.3165, 0.8253, 0.5017], ["H", "2i", 0.3682, 0.472, 0.0896], ["H", "2i", 0.4657, 0.3101, 0.5618], ["H", "2i", 0.511, 0.1747, 0.6255], ["O", "2i", 0.1864, 0.0109, 0.7], ["O", "2i", 0.3669, 0.9982, 0.8777], ["N", "2i", 0.16, 0.8464, 0.9838], ["N", "2i", 0.2051, 0.2724, 0.1252], ["N", "2i", 0.1903, 0.9643, 0.7872], ["N", "2i", 0.3895, 0.2575, 0.3222], ["S", "2i", 0.2209, 0.11, 0.4455]], "relaxed_in": "r²SCAN+rVV10", "starting_structure": "a measured one from the Crystallography Open Database"}, "values": {"r²SCAN_gap_without_the_coupling_eV": 2.28, "r²SCAN_gap_with_the_coupling_eV": 2.28, "valence_top_at": "zone-boundary point k = (0.5, 0.5, −0.5)", "conduction_bottom_at": "zone-boundary point k = (0.5, −0.5, 0)", "valence_spin_splitting_meV": 0, "valence_spin_splitting_coefficient_α_eV_Å": 0, "conduction_spin_splitting_meV": 0, "conduction_spin_splitting_coefficient_α_eV_Å": 0}, "ground_state": {"method": "r²SCAN+rVV10", "program": "dft", "energy_above_hull_meV_per_atom": 294, "magnetic_order": "none"}, "notes_on_the_results": {"notes": ["Without the coupling, neither edge is a threefold level that lies clear of the other bands, so no split-off energy is given.", "The remaining notes are on the crystal's structure and ground state.", "Its volume ends 9% smaller than in the measured structure from which it began. The calculation leaves out thermal and zero-point expansion."]}, "run_times": {"this_property": ["r²SCAN single point, 2 runs (62 atoms): 12 s (16 k-points) and 23 s (72 k-points) on 16 vCPUs (Intel Xeon).", "r²SCAN single point with band energies, 3 runs (62 atoms, 16 k-points): from 20 s (bands at 30 k-points) to 31 s (bands at 82 k-points) on 16 vCPUs (Intel Xeon), summing to 79 s.", "r²SCAN+SOC single point with band energies (62 atoms, 16 k-points, with a search for the band edges over many further k-points): 30 s on 16 vCPUs (Intel Xeon).", "Together these used 38 vCPU-minutes."]}}